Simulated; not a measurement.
{"formula": "C9H19O4PSi", "space_group": "P2_1", "property": "orbital make-up of the electronic states", "method": {"name": "r²SCAN+rVV10, with Löwdin's projections of the states", "program": "our DFT code", "known_error": "In our tests on 61 crystals, our DFT code and VASP agreed within 0.05 eV on a centre and 1 point on a share nine times in ten, but another choice of orbitals often changes a share by 10 to 60% of itself, and typically moves a centre by 0.1 eV, or by 0.3 for an early metal's d and 0.7 for a metal's p."}, "notes": ["Our DFT code projects the states on free atoms' orbitals, made orthogonal by Löwdin's method, and our own script averages over energy, so counts and shares are approximate.", "A shell's centre is the mean energy of the middle 80% of its filled states, over all its element's atoms, and its marks are the means around their 10% and 90% points. Its count includes its share of the bonds, so a formally empty shell has one too.", "Energies are from the valence-band top, and states are counted down to −12 eV. A shell may have gaps between its marks, so its centre is a mean and needn't be a level. Weight in a distant band can pull a mark far out, and the centre too.", "The shares of the highest filled and the lowest empty state are means over any states that are degenerate with them. Those within 0.3 eV can differ, since a flatter band nearby can outweigh that state.", "The rest of the states lies in shells that aren't named, such as most elements' outer s, or in no orbital, as between the atoms.", "The remaining notes are on the crystal's structure and ground state.", "In a crystal of molecules, the gap in r²SCAN+rVV10 was typically 35 to 45% narrower than by G₀W₀ in our tests."], "caution": "Some of these results are doubtful; see the notes after them.", "values": {"filled_shells": {"H 1s": {"electrons_per_atom": 0.7, "centre_eV": -5.03, "lower_mark_eV": -11.3, "upper_mark_eV": -2.2}, "Si 3p": {"electrons_per_atom": 1.9, "centre_eV": -4.0, "lower_mark_eV": -11.5, "upper_mark_eV": -1.4}, "C 2p": {"electrons_per_atom": 3.2, "centre_eV": -3.78, "lower_mark_eV": -7.1, "upper_mark_eV": -1.0}, "P 3p": {"electrons_per_atom": 1.3, "centre_eV": -5.45, "lower_mark_eV": -9.1, "upper_mark_eV": -1.6}, "O 2p": {"electrons_per_atom": 4.7, "centre_eV": -3.39, "lower_mark_eV": -7.5, "upper_mark_eV": -0.9}}, "shares_within_0.3_eV_of_the_valence_band_top_percent": {"C 2p": 47, "O 2p": 41, "P 3p": 3, "H 1s": 3, "Si 3p": 1, "the rest": 6}, "shares_within_0.3_eV_of_the_conduction_band_bottom_percent": {"C 2p": 64, "Si 3p": 6, "O 2p": 5, "H 1s": 4, "P 3p": 3, "the rest": 17}, "shares_of_the_highest_filled_state_percent": {"C 2p": 49, "O 2p": 39, "P 3p": 3, "H 1s": 2, "the rest": 6}, "shares_of_the_lowest_empty_state_percent": {"C 2p": 61, "Si 3p": 7, "H 1s": 5, "O 2p": 5, "P 3p": 4, "the rest": 18}}, "structure": {"cell": {"a": 9.07, "b": 7.32, "c": 9.693, "beta": 102.45}, "sites": [["H", "2a", 0.0293, 0, 0.1059], ["H", "2a", -0.0247, 0.709, 0.4032], ["H", "2a", -0.0048, 0.4681, 0.3949], ["H", "2a", 0.0404, 0.5824, 0.5602], ["H", "2a", 0.0643, 0.8938, 0.8695], ["H", "2a", 0.09, 0.4433, 0.779], ["H", "2a", 0.1046, 0.3242, 0.9394], ["H", "2a", 0.2121, 0.851, 0.7808], ["H", "2a", 0.2502, 0.9663, 0.9455], ["H", "2a", 0.2547, 0.2551, 0.1723], ["H", "2a", 0.3033, 0.045, 0.2668], ["H", "2a", 0.3032, 0.0821, 0.6372], ["H", "2a", 0.2979, 0.1959, 0.7989], ["H", "2a", 0.3592, 0.8165, 0.5034], ["H", "2a", 0.4351, 0.2288, 0.2896], ["H", "2a", 0.4275, 0.521, 0.8589], ["H", "2a", 0.4569, 0.4406, 0.0358], ["H", "2a", 0.464, 0.208, 0.7273], ["H", "2a", 0.5036, 0.6668, 1.0022], ["Si", "2a", 0.2267, 0.6327, 0.9742], ["C", "2a", 0.043, 0.5921, 0.4486], ["C", "2a", 0.0854, 0.4589, 0.8901], ["C", "2a", 0.1835, 0.8575, 0.8847], ["C", "2a", 0.2055, 0.6227, 0.4338], ["C", "2a", 0.2124, 0.6482, 0.2856], ["C", "2a", 0.219, 0.6506, 0.1617], ["C", "2a", 0.3158, 0.1929, 0.2704], ["C", "2a", 0.341, 0.2011, 0.7028], ["C", "2a", 0.4221, 0.558, 0.967], ["P", "2a", 0.3222, 0.4169, 0.4867], ["O", "2a", 0.2502, 0.257, 0.3843], ["O", "2a", 0.2636, 0.7708, 0.523], ["O", "2a", 0.2779, 0.3654, 0.6303], ["O", "2a", 0.4849, 0.4481, 0.4945]], "relaxed_in": "r²SCAN+rVV10", "starting_structure": "a measured one from the Crystallography Open Database"}, "ground_state": {"method": "r²SCAN+rVV10", "program": "our DFT code", "energy_above_hull_meV_per_atom": 270, "magnetic_order": "none"}, "notes_on_the_results": {"notes": ["What a shell has below the lowest energy that is counted, as in the 2s bands of N, O and F, is left out, so its count can be short. That limit may run through a band here, so the marks and centres of H 1s and Si 3p may depend on it.", "The remaining notes are on the crystal's structure and ground state.", "Its volume ends 7% smaller than in the measured structure from which it began. The calculation leaves out thermal and zero-point expansion."]}, "run_times": {"this_property": ["Our DFT code, r²SCAN+rVV10 single point with density of states (68 atoms, 36 k-points, 336-point k-mesh for the density of states): 3.4 min on 16 vCPUs (AMD EPYC)."]}}